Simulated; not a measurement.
{"formula": "ScN", "space_group": "Fm-3m", "property": "barrier to an ion's migration", "of": {"ion": "N", "charge": -3, "mechanism": "vacancy", "path": "the easiest"}, "method": {"name": "r²SCAN in a supercell, on paths from nudged elastic bands in the learned potential PET-MAD", "program": "The DFT code, with UPET 0.3.1 and ASE 3.30 for the paths", "known_error": "Ions with a charge of over 2, whose supercells err more, weren't tested against measurements, but plain r²SCAN missed 15 measured barriers of other vacancies by 0.12 eV on average."}, "caution": "Some of these results are doubtful; see the notes after them.", "values": {"barrier_eV": null}, "structure": {"cell": {"a": 4.498}, "sites": [["Sc", "4a", 0, 0, 0], ["N", "4b", 0.5, 0.5, 0.5]], "relaxed_in": "r²SCAN", "starting_structure": "a measured one from the Crystallography Open Database"}, "ground_state": {"method": "r²SCAN", "program": "dft", "energy_above_hull_meV_per_atom": 0, "magnetic_order": "none"}, "notes_on_the_results": {"notes": ["No barrier is given, since with the charge of N as a simple ion, the vacancy's supercell has no gap left, so either that isn't its charge or the supercell is too small.", "The search ran in the learned potential PET-MAD, in a supercell of 54 atoms that repeats every 9.5 Å, with the crystal's lattice held. The vacancy is made by removing N³⁻, against a uniform background charge. A real vacancy may take a lower charge than that.", "Energies are counted from the vacancy's lowest form, and the potential's values, in the same supercell, are in brackets. Those come from structures that the potential relaxed and DFT didn't. The hop calculated in r²SCAN is one of 3.18 Å along ⟨110⟩, with its saddle at 2.89 eV (3.74).", "The potential's own energies, on structures that it relaxed and DFT didn't, give 3.74 eV in this supercell. Taken as they stand, DFT's give a path in all three directions at 2.89 eV. That figure fails a check, so it may be far off, and doesn't count as a value.", "In the supercell the potential has 3.74 eV for the saddle that limits its own easiest path, and on the same structures, with no atom moved, a second potential, PET-OMat, has 3.87 eV.", "The remaining notes are on the crystal's structure and ground state.", "In r²SCAN, a gap as narrow as this crystal's is often half the real one, or less."]}, "run_times": {"this_property": ["The learned potential PET-MAD, relaxations and nudged elastic bands for a vacancy's hops (53 atoms, at least 1 path, minima and saddles relaxed again with 323 atoms): 1.9 min on 16 vCPUs (AMD EPYC).", "The learned potential PET-MAD, finite-difference Hessian to precondition DFT's steps, 2 runs (53 atoms): 48 to 53 s each on 4 vCPUs (AMD EPYC).", "r²SCAN single point, 4 runs (53 atoms, 2×2×2 k-mesh, charged cell): 13 to 59 s each on 4 vCPUs, summing to 2.7 min.", "Together these used 48 vCPU-minutes."]}}